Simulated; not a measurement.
{"material": "amorphous SiO₂/largely crystalline HfO₂ with an oxide layer of 50% Gd and 50% Ho", "family": "dipole layers between amorphous silica and largely crystalline hafnia", "design": {"dopant": "Ho", "codopant": "Gd", "share": 50}, "added_cations_1e14_per_cm2": {"Gd": 3.63, "Ho": 3.63}, "method": "Learned potentials made this structure. NEP89 quenched the two films, and PET-MAD relaxed them, and then, with every mass set to 25 u, melted the middle of the stack at 5000 K, held it at 3200 K for 4.5 ps, cooled it to 1400 K in 9 ps and then to 100 K, and relaxed it. r²SCAN in VASP at 420 eV (PAW, Γ point, dipole correction) then relaxed it for up to 12 steps, towards 0.12 eV/Å. Atoms tagged 0 stayed where the potentials put them, and those tagged 2 moved as one body. A threshold shift is the vacuum step of a blank, which is the same stack with a layer of HfO₂, less this stack's. The learned potential is poor for open 4f shells, so it melted Y in place of Gd, and only the DFT relaxation tells the two apart. There Gd is trivalent, with its 4f electrons held in the core, so their levels are left out of the gap. The learned potential is poor for open 4f shells, so it melted Y in place of Ho, and only the DFT relaxation tells the two apart. There Ho is trivalent, with its 4f electrons held in the core, so their levels are left out of the gap. Our DFT code has no PAW file of Eu, Gd or Yb with 4f in the core, so VASP calculated these cells. The undoped ones are our DFT code's.", "check_against_measurements": "This method missed its check: for six elements, differences between mean shifts were 0.32 V off, where 0.25 was allowed and predicting no change gives 0.44. That supports a large change's direction, and not its size. The other quantities are unchecked. Measured with Gd alone, in other stacks: about −0.35 V from a cap of unknown dose, though +0.11 V without the gate's silicon overlayer (Caraveo-Frescas et al., Applied Physics Letters, 2012). No measured shift was compared for Ho.", "limits": "There is no silicon channel, gate metal or fixed charge, and the layer was put at the interface by hand. The potentials have no explicit long-range electrostatics. PET-MAD's energies favour large dipoles more than r²SCAN's do, so it probably exaggerates differences between layers. The slab's free faces can set its gap. The melt's height is fixed by an assumed volume for each oxide, which the added thickness mostly repeats.", "note": "This is one small glass. Its step scatters from glass to glass by 0.6 to 1.2 V, depending on the layer, so only the mean of many is a prediction. A state's shares are of its weight inside VASP's PAW spheres, and another division would give other shares.", "caution": "Some of these results are doubtful; see the notes after them.", "zero_of_the_shifts": "The blank only adds HfO₂ to HfO₂, which should shift nothing, yet its vacuum step lies 0.26 ± 0.05 V from that of the stack with no layer, for an unknown cause. So the zero of these shifts is unsure by about that much, and those from the blank were mostly more negative than the measured ones.", "threshold_shift_of_all_cells_V": {"mean": -0.358, "standard_error": 0.07, "cells": 127, "mean_from_the_stack_with_no_layer": -0.099}, "r2SCAN": {"vacuum_step_hafnia_less_silica_eV": -2.7, "slab_gap_eV": 3.274, "highest_filled_state_shares": {"O": 0.95, "Si": 0.01, "Hf": 0.0, "Ho": 0.02, "Gd": 0.01}, "lowest_empty_state_shares": {"O": 0.14, "Si": 0.0, "Hf": 0.86, "Ho": 0.0, "Gd": 0.0}, "threshold_shift_V": 1.784, "largest_force_left_eV_per_angstrom": 0.303, "dopants": {"Gd": {"effective_coordination_number": 5.01, "oxygen_bond_angstrom": 2.288, "share_of_its_oxygens_on_Si": 0.61, "share_of_its_oxygens_on_Hf": 0.35}, "Ho": {"effective_coordination_number": 4.76, "oxygen_bond_angstrom": 2.215, "share_of_its_oxygens_on_Si": 0.53, "share_of_its_oxygens_on_Hf": 0.33}}, "Si_O_Si_bridges": 41, "oxygens_on_one_Si": 14, "O_O_bonds": 0}, "structure_from_the_learned_potentials": {"cell_angstrom": [10.5, 10.5, 30.0], "elements": "O O O O O O O O O O Si O O Si O Si O Si Si Si O O Si O Si Si O O O O O O O O O Si Si Si Si O O O O Si Si Si Si O O O O O O Si O Si Si Si O Si Si O O O Si O O O O O O O O O Hf O O Hf O O O O Hf Hf O Hf Hf O O O O O O O Hf Hf Hf O O O Hf O O O O Hf O O O O O Hf Hf O O O O Hf O O O Hf Hf O O Hf Hf O O O Hf O Hf O O Hf Hf O Hf O Hf O O O O Ho Ho Gd O O O Gd O Ho O Gd O O O Ho O O O Gd", "tags": "11111101011001100110110011000111111010000000110010101101010001010100000021221212222211112112111112211221111222121222221121212211222221111121221111111111111111111111", "positions_angstrom": [[2.542, 7.388, 12.158], [5.424, 7.336, 11.246], [9.22, 9.814, 11.129], [0.82, 0.76, 10.635], [8.582, 5.938, 14.463], [9.962, 3.558, 10.583], [4.453, 9.65, 7.138], [7.464, 10.252, 13.092], [8.537, 1.467, 6.69], [9.282, 5.734, 11.799], [2.355, 5.899, 11.592], [7.376, 3.233, 5.377], [0.946, 4.693, 7.379], [1.413, 2.493, 16.141], [5.806, 0.219, 11.033], [6.876, 3.673, 9.3], [5.668, 2.308, 6.902], [6.036, 0.466, 12.64], [0.726, 2.417, 10.612], [7.638, 4.477, 6.418], [7.408, 4.491, 10.528], [7.001, 2.081, 9.709], [7.037, 1.801, 6.162], [3.736, 7.984, 9.197], [1.316, 3.539, 13.342], [10.231, 10.248, 9.949], [4.227, 7.091, 6.791], [0.634, 2.072, 6.97], [2.06, 8.692, 7.272], [10.084, 10.263, 13.629], [10.313, 3.962, 13.781], [3.623, 5.664, 10.532], [6.247, 2.021, 13.153], [1.486, 2.692, 11.988], [7.928, 7.789, 19.143], [10.15, 5.696, 7.402], [0.014, 8.93, 14.405], [1.544, 3.213, 7.708], [5.978, 0.838, 9.549], [6.539, 0.26, 5.785], [0.088, 8.867, 9.104], [5.784, 6.479, 8.767], [7.687, 3.846, 7.916], [4.573, 2.698, 8.028], [6.149, 6.793, 12.591], [4.634, 6.801, 9.919], [0.469, 8.68, 7.522], [9.09, 5.178, 6.277], [7.611, 7.526, 12.634], [5.279, 3.87, 8.942], [5.272, 7.258, 13.923], [10.352, 9.984, 6.746], [4.806, 10.313, 13.452], [8.944, 0.168, 12.515], [9.738, 0.863, 8.877], [8.942, 6.722, 13.078], [5.798, 6.813, 7.16], [10.021, 5.215, 10.396], [4.536, 1.378, 8.984], [9.944, 0.983, 7.276], [3.575, 8.362, 7.608], [6.385, 5.224, 12.943], [6.461, 5.6, 6.331], [9.011, 1.722, 12.249], [6.073, 9.755, 7.001], [4.975, 3.927, 15.73], [9.519, 5.755, 8.896], [6.605, 8.215, 6.849], [3.15, 3.108, 7.367], [6.627, 10.364, 8.417], [1.504, 2.949, 9.296], [10.481, 7.232, 7.005], [4.708, 1.357, 22.806], [2.864, 8.082, 20.698], [1.206, 8.078, 24.196], [1.203, 9.332, 22.612], [9.934, 2.692, 20.505], [6.455, 5.494, 23.095], [1.266, 2.648, 18.903], [1.208, 6.607, 22.808], [6.454, 4.119, 24.566], [8.202, 9.334, 22.613], [9.955, 5.496, 23.095], [4.708, 2.827, 24.197], [2.891, 0.071, 20.924], [1.202, 3.847, 20.529], [10.05, 1.465, 18.773], [9.992, 7.968, 20.665], [8.205, 6.61, 22.805], [4.756, 2.541, 18.649], [9.97, 6.269, 17.237], [1.209, 4.081, 22.616], [5.034, 7.634, 19.501], [3.035, 2.722, 20.614], [3.002, 6.574, 19.351], [1.166, 9.239, 20.422], [2.898, 1.361, 19.061], [2.957, 1.679, 24.623], [2.955, 4.12, 24.574], [1.222, 0.097, 18.884], [8.16, 3.719, 20.453], [9.951, 1.681, 24.623], [2.958, 6.931, 24.623], [6.43, 5.236, 20.885], [9.996, 0.04, 20.948], [6.482, 6.32, 18.903], [1.261, 5.356, 19.213], [6.455, 9.371, 24.571], [8.206, 1.362, 22.797], [4.706, 6.609, 22.804], [8.116, 2.3, 18.792], [9.953, 0.244, 23.096], [4.766, 3.832, 20.497], [6.454, 6.928, 24.622], [9.956, 6.93, 24.621], [4.712, 9.334, 22.61], [4.703, 4.082, 22.614], [2.955, 0.245, 23.095], [1.186, 7.847, 18.819], [9.909, 5.179, 20.966], [1.205, 1.357, 22.812], [4.544, 9.292, 20.504], [4.707, 8.078, 24.195], [7.64, 3.575, 15.365], [2.956, 9.372, 24.564], [8.206, 2.828, 24.192], [6.326, 1.221, 18.913], [6.405, 2.603, 20.645], [8.206, 4.086, 22.61], [6.46, 1.678, 24.62], [8.205, 8.079, 24.196], [9.954, 4.122, 24.567], [6.458, 0.242, 23.095], [3.066, 5.255, 20.976], [1.357, 4.129, 16.383], [9.944, 6.401, 19.285], [8.451, 9.295, 20.464], [6.523, 10.233, 20.647], [1.206, 2.83, 24.2], [4.521, 0.002, 18.922], [2.956, 5.492, 23.1], [9.951, 9.372, 24.568], [8.218, 5.119, 18.972], [4.652, 5.141, 18.879], [1.604, 8.746, 14.823], [9.612, 4.443, 15.813], [6.121, 2.106, 15.354], [8.052, 3.612, 12.409], [6.653, 6.874, 16.983], [10.453, 1.962, 16.714], [6.649, 0.484, 17.028], [3.48, 4.21, 17.138], [8.782, 10.206, 18.66], [6.382, 5.517, 15.16], [2.22, 4.886, 12.925], [7.889, 8.945, 17.051], [2.733, 1.925, 16.949], [1.052, 5.7, 10.619], [2.994, 6.457, 17.287], [1.158, 7.48, 16.708], [10.194, 7.676, 13.408], [1.808, 2.484, 14.536], [9.719, 8.788, 15.843], [3.538, 8.564, 13.539]]}, "structure_after_r2SCAN": {"cell_angstrom": [10.5, 10.5, 30.0], "elements": "O O O O O O O O O O Si O O Si O Si O Si Si Si O O Si O Si Si O O O O O O O O O Si Si Si Si O O O O Si Si Si Si O O O O O O Si O Si Si Si O Si Si O O O Si O O O O O O O O O Hf O O Hf O O O O Hf Hf O Hf Hf O O O O O O O Hf Hf Hf O O O Hf O O O O Hf O O O O O Hf Hf O O O O Hf O O O Hf Hf O O Hf Hf O O O Hf O Hf O O Hf Hf O Hf O Hf O O O O Ho Ho Gd O O O Gd O Ho O Gd O O O Ho O O O Gd", "tags": "11111101011001100110110011000111111010000000110010101101010001010100000021221212222211112112111112211221111222121222221121212211222221111121221111111111111111111111", "positions_angstrom": [[2.665, 7.487, 12.107], [5.495, 7.587, 11.151], [9.253, 9.853, 11.102], [0.898, 0.74, 10.587], [8.805, 6.203, 14.306], [10.058, 3.71, 10.587], [4.453, 9.65, 7.138], [7.67, 10.553, 13.088], [8.537, 1.467, 6.69], [9.412, 5.933, 11.688], [2.474, 6.005, 11.532], [7.376, 3.233, 5.377], [0.946, 4.693, 7.379], [1.664, 2.756, 15.918], [5.844, 0.256, 11.074], [6.876, 3.673, 9.3], [5.668, 2.308, 6.902], [6.233, 0.728, 12.602], [0.695, 2.417, 10.602], [7.638, 4.477, 6.418], [7.418, 4.518, 10.503], [7.003, 2.079, 9.694], [7.037, 1.801, 6.162], [3.736, 7.984, 9.197], [1.45, 3.629, 13.19], [10.276, 10.253, 9.92], [4.227, 7.091, 6.791], [0.634, 2.072, 6.97], [2.06, 8.692, 7.272], [10.303, 10.551, 13.461], [10.447, 4.054, 13.642], [3.788, 5.703, 10.582], [6.485, 2.311, 12.932], [1.592, 2.729, 11.882], [8.275, 8.206, 18.796], [10.15, 5.696, 7.402], [0.274, 9.202, 14.164], [1.544, 3.213, 7.708], [5.978, 0.838, 9.549], [6.539, 0.26, 5.785], [0.088, 8.867, 9.104], [5.784, 6.479, 8.767], [7.687, 3.846, 7.916], [4.573, 2.698, 8.028], [6.306, 7.087, 12.459], [4.696, 6.868, 9.91], [0.469, 8.68, 7.522], [9.09, 5.178, 6.277], [7.785, 7.791, 12.476], [5.279, 3.87, 8.942], [5.457, 7.62, 13.778], [10.352, 9.984, 6.746], [5.083, 10.722, 13.606], [9.118, 0.362, 12.384], [9.738, 0.863, 8.877], [9.121, 6.979, 12.913], [5.798, 6.813, 7.16], [10.166, 5.333, 10.344], [4.536, 1.378, 8.984], [9.944, 0.983, 7.276], [3.575, 8.362, 7.608], [6.54, 5.533, 12.827], [6.461, 5.6, 6.331], [9.276, 1.871, 11.938], [6.073, 9.755, 7.001], [5.166, 4.28, 15.423], [9.519, 5.755, 8.896], [6.605, 8.215, 6.849], [3.15, 3.108, 7.367], [6.627, 10.364, 8.417], [1.504, 2.949, 9.296], [10.481, 7.232, 7.005], [5.099, 1.835, 22.374], [3.242, 8.55, 20.253], [1.597, 8.556, 23.764], [1.594, 9.81, 22.181], [10.299, 3.171, 20.189], [6.846, 5.971, 22.664], [1.611, 3.037, 18.593], [1.599, 7.084, 22.376], [6.845, 4.597, 24.134], [8.593, 9.812, 22.181], [10.346, 5.973, 22.664], [5.098, 3.304, 23.766], [3.28, 0.522, 20.538], [1.575, 4.298, 20.13], [10.393, 1.831, 18.557], [10.374, 8.433, 20.235], [8.596, 7.087, 22.374], [5.116, 2.982, 18.298], [10.341, 6.548, 16.897], [1.6, 4.559, 22.184], [5.416, 8.086, 19.121], [3.416, 3.207, 20.228], [3.402, 7.03, 18.954], [1.541, 9.648, 19.999], [3.266, 1.772, 18.733], [3.348, 2.157, 24.192], [3.346, 4.598, 24.142], [1.603, 0.504, 18.53], [8.53, 4.172, 20.064], [10.342, 2.158, 24.191], [3.348, 7.408, 24.192], [6.816, 5.703, 20.502], [10.358, 0.506, 20.508], [6.848, 6.754, 18.543], [1.669, 5.781, 18.816], [6.846, 9.848, 24.139], [8.597, 1.84, 22.366], [5.097, 7.087, 22.372], [8.495, 2.73, 18.481], [10.344, 0.722, 22.665], [5.142, 4.289, 20.099], [6.845, 7.406, 24.191], [10.346, 7.408, 24.19], [5.103, 9.811, 22.179], [5.094, 4.559, 22.183], [3.346, 0.722, 22.664], [1.544, 8.248, 18.392], [10.292, 5.653, 20.551], [1.596, 1.835, 22.381], [4.927, 9.737, 20.1], [5.098, 8.556, 23.764], [7.802, 3.861, 15.133], [3.347, 9.849, 24.133], [8.596, 3.306, 23.76], [6.693, 1.68, 18.571], [6.773, 3.08, 20.274], [8.597, 4.564, 22.178], [6.851, 2.155, 24.189], [8.596, 8.556, 23.765], [10.345, 4.6, 24.135], [6.849, 0.719, 22.663], [3.466, 5.738, 20.572], [1.587, 4.407, 16.057], [10.316, 6.833, 18.872], [8.811, 9.717, 20.057], [6.898, 10.697, 20.272], [1.596, 3.308, 23.768], [4.901, 0.454, 18.558], [3.347, 5.97, 22.669], [10.342, 9.849, 24.136], [8.571, 5.54, 18.574], [5.046, 5.59, 18.499], [1.871, 9.039, 14.525], [9.801, 4.697, 15.592], [6.213, 2.43, 15.096], [8.225, 3.783, 12.359], [6.977, 7.294, 16.651], [10.724, 2.244, 16.524], [6.933, 0.966, 16.699], [3.699, 4.575, 16.864], [9.061, 10.644, 18.301], [6.607, 5.825, 14.966], [2.324, 4.979, 12.824], [8.136, 9.387, 16.638], [3.037, 2.247, 16.684], [1.196, 5.826, 10.521], [3.38, 6.851, 16.915], [1.514, 7.711, 16.318], [10.38, 7.949, 13.2], [2.013, 2.593, 14.339], [10.035, 9.059, 15.618], [3.756, 8.923, 13.223]]}, "notes_on_the_results": {"known_limit": "Where our DFT code holds a lanthanide's 4f shell in the core, it uses pslibrary's PAW files with an added f projector. That projector was set by agreement with VASP, so a repeat in VASP isn't wholly independent. "}, "run_times": ["melt and quench of 2 cells with the learned potential PET-MAD, 64 runs (164 atoms): 2,110 to 5,670 s each on 4 vCPUs (AMD EPYC, Intel Xeon).", "r²SCAN relaxation in VASP, 128 runs (164 atoms): 1,532 to 10,243 s each on 16 vCPUs (AMD EPYC, Intel Xeon).", "HSE06 single point in VASP, 4 runs (164 atoms): 1,679 to 2,540 s each on 16 vCPUs (AMD EPYC, Intel Xeon)."]}